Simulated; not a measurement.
{"formula": "SrZr4(AsO4)6", "space_group": "R-3", "property": "relaxed structure and formation energy", "method": {"name": "r²SCAN", "program": "dft", "known_error": "On oxides and halides in our tests, it missed measured formation enthalpies by 0.07 eV per atom and volumes by 1% on average. Its competing phases and elements may have used any of our builds. Put on one zero, their energies agreed within 0.13 meV per atom in nine of ten, but about one magnetic run in fifty ended in another state."}, "notes": ["A learned potential took the relaxation's first steps, and DFT finished it. No distortion of lower symmetry was looked for, except any that an order of spins or orbitals brings, so the crystal may be unstable against one.", "The hull is built from a list of measured and predicted phases of these elements, in the same method. Most of those were relaxed by a learned potential and then loosely by DFT, which in a few left the potential's cell as it was.", "In our tests the cohesive energies of 22 transition metals missed by 0.4 eV per atom on average, and a compound carries its elements' errors in proportion.", "A label such as Zr1 counts that element's sites, in the structure's order.", "Our list of phases has no other structure of this formula, so none was compared.", "The gap in r²SCAN is typically 20 to 30% too narrow, by our tests."], "values": {"formation_energy_eV_per_atom": -2.33, "energy_above_hull_meV_per_atom": 0, "cohesive_energy_eV_per_atom": 5.47, "band_gap_eV": 5.16, "gap_is_direct": false, "least_direct_gap_eV": 5.17, "density_g_per_cm3": 3.8, "volume_Å3_per_atom": 16.04, "magnetic_order": "none", "dimensions_of_bonding": 3, "is_polar": false, "nearest_neighbours_Å": {"As–O": 1.67, "Zr–O": 2.02, "Sr–O": 2.6}, "neighbours": {"Sr": "6 O at 2.60 Å", "Zr1 and Zr2": "6 O at 2.02 to 2.15 Å [ZrO₆ octahedron, angles 79 to 96°]", "As": "4 O (1 at 1.67, 2 at 1.68 and 1 at 1.69 Å) [AsO₄ tetrahedron, angles 105 to 113°]", "O1": "1 As at 1.69 Å, 1 Zr at 2.15 Å (As–O–Zr 137°) and 1 Sr at 2.60 Å", "O2, O3 and O4": "1 As at 1.67 to 1.68 Å and 1 Zr at 2.02 to 2.11 Å (As–O–Zr 141 to 152°)"}, "shortest_distances_of_other_pairs_Å": {"Sr–Zr": 3.53}, "lowest_mixture_of_other_formulas": [{"formula": "Zr2O(AsO4)2", "space_group": "C2/m", "share_of_atoms": 0.743, "formation_energy_eV_per_atom": -2.461, "structure_is_by_analogy": true}, {"formula": "SrAs2O6", "space_group": "P6_3/mcm", "share_of_atoms": 0.257, "formation_energy_eV_per_atom": -1.934, "structure_is_from": "the Materials Project"}], "energy_above_that_mixture_meV_per_atom": -4}, "structure": {"cell": {"a": 8.992, "c": 24.056}, "sites": [["Sr", "3a", 0, 0, 0], ["Zr", "6c", 0, 0, 0.1469], ["Zr", "6c", 0, 0, 0.3561], ["As", "18f", 0.0073, 0.287, 0.7477], ["O", "18f", 0.0131, 0.1811, 0.0862], ["O", "18f", 0.0019, 0.8111, 0.192], ["O", "18f", 0.0727, 0.2191, 0.4016], ["O", "18f", 0.0805, 0.216, 0.696]], "relaxed_in": "r²SCAN", "before_relaxation": {"source": "a calculated one from the Materials Project", "space_group": "R-3", "cell": {"a": 9.175, "c": 24.351}, "sites": [["Sr", "3a", 0, 0, 0], ["Zr", "6c", 0, 0, 0.1465], ["Zr", "6c", 0, 0, 0.3554], ["As", "18f", 0.0037, 0.2863, 0.7487], ["O", "18f", 0.0082, 0.1782, 0.086], ["O", "18f", 0.0088, 0.8144, 0.1908], ["O", "18f", 0.0685, 0.2135, 0.4031], ["O", "18f", 0.072, 0.2125, 0.6961]]}}, "notes_on_the_results": {"notes": ["Through its 6 O, Sr shares faces with 2 Zr, and corners with 6 As. Through its 6 O, Zr1 shares a face with 1 Sr, and corners with 6 As. Through its 6 O, Zr2 shares corners with 6 As. Through its 4 O, As shares corners with 1 Sr and 4 Zr.", "The formation energy is relative to fcc Sr (ferromagnetic in r²SCAN, unlike the real metal; the moments lower that metal by about 8 meV per Sr atom), ω-Zr (lower in r²SCAN than its usual form), black As (not its usual form) and O₂ molecules.", "The relaxed crystal is itself among the listed phases, one from the Materials Project, and the Materials Project or the COD lists a sample in its space group.", "No moments survive from a start with parallel spins.", "The band gap is indirect, from the zone-boundary point k = (0, 0.5, 1) to a point near k = (0.69, −0.34, 0.06). At their nearest, the two edges' k-points lie 0.21 Å⁻¹ apart. The least direct gap lies at a point near k = (0.7, −0.34, 0.06). Here k is in the reciprocal axes of the conventional cell."]}, "run_times": {"relaxation_and_ground_state": ["The learned potential PET-MAD, first guess at the structure, which DFT may not use (35 atoms): 14 s on 4 vCPUs (AMD EPYC).", "r²SCAN single point, 2 runs (35 atoms): 10 s (16 k-points, spin-polarised) and 11 s (81 k-points) on 16 vCPUs (AMD EPYC).", "r²SCAN relaxation (35 atoms, 16 k-points, 6 steps): 11 s on 16 vCPUs (AMD EPYC).", "r²SCAN single point with band energies, 2 runs (35 atoms, 16 k-points): 19 s (bands at 39 k-points) and 21 s (bands at 36 k-points) on 16 vCPUs (AMD EPYC).", "Together these used 20 vCPU-minutes."]}}